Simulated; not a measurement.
{"formula": "CaLa2Au8", "space_group": "C2/m", "property": "plasma frequency and Fermi velocity", "method": {"name": "r²SCAN", "program": "The DFT code and BoltzTraP2 26.3.1", "known_error": "In our tests on 28 metals, its plasma frequencies missed the measured ones by 13% in the median and were mostly too high, most of all in the magnets Fe and FeSn, at 1.7 and 2.6 times the measured."}, "notes": ["BoltzTraP2 interpolated the bands from 4993 irreducible k-points. The sums over the Fermi surface are at 300 K, without spin–orbit coupling. The plasma frequency is Drude's, unscreened. All electrons are taken to have one mean free path λ, which isn't calculated. Correlations that make electrons heavier are left out."], "values": {"plasma_frequency_eV": 3.4, "rms_fermi_velocity_1e5_m_per_s": 6.18, "resistivity_times_mean_free_path_1e-16_ohm_m2": 28.0, "lowest_plasma_frequency_eV": 2.88, "highest_plasma_frequency_eV": 4.24, "resistivity_times_mean_free_path_along_best_axis_1e-16_ohm_m2": 19.1, "resistivity_times_mean_free_path_along_worst_axis_1e-16_ohm_m2": 36.8}, "structure": {"cell": {"a": 7.948, "b": 15.456, "c": 5.257, "beta": 129.49}, "sites": [["Ca", "2a", 0, 0, 0], ["La", "4h", 0, 0.3156, 0.5], ["Au", "4g", 0, 0.1989, 0], ["Au", "4i", 0.4944, 0, 0.745], ["Au", "8j", 0.225, 0.1292, 0.7392]], "relaxed_in": "r²SCAN", "starting_structure": "a calculated one from the Alexandria database"}, "ground_state": {"method": "r²SCAN", "program": "dft", "energy_above_hull_meV_per_atom": 33, "magnetic_order": "none"}, "notes_on_the_results": {"notes": ["The plasma frequency is 4.24 eV normal to the bc plane, 2.89 along c and 2.88 along b, with a root mean square of 3.40. On their own k-mesh, these sums have 0.26 states per eV and atom at the Fermi level.", "The resistivity times λ is 19.1 × 10⁻¹⁶ Ω m² at 2° from the normal to the bc plane, 36.2 along b and 36.8 at 2° from c, with a harmonic mean of 28.0."]}, "run_times": {"this_property": ["r²SCAN single point with band energies, 15 runs (11 atoms, 192 k-points): from 19 s (bands at 92 k-points) to 52 s (bands at 832 k-points) on 16 vCPUs (AMD EPYC), summing to 9.6 min.", "BoltzTraP2, band interpolation and Boltzmann transport, 4 runs (11 atoms): from 4 s (4 bands, 92 irreducible k-points) to 13 s (5 bands, 1,759 irreducible k-points) on 4 vCPUs (AMD EPYC), summing to 28 s.", "BoltzTraP2, band interpolation and Boltzmann transport (11 atoms, 5 bands, 4,993 irreducible k-points): 58 s on 32 vCPUs (AMD EPYC).", "Together these used 3.1 vCPU-hours."]}}